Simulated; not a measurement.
{"formula": "YAgMo2O8", "space_group": "C2/m", "property": "spin–orbit splittings at the band edges", "method": {"name": "r²SCAN with spin–orbit coupling", "program": "dft", "known_error": "In our tests on 11 semiconductors with no atom heavier than tellurium, r²SCAN's split-off energies were typically 5% under the measured ones (in Carrier and Wei, arXiv:cond-mat/0403409), while its gaps are usually too narrow, and its spin splittings have had only one test against measurement (Sakano et al., arXiv:1205.3005)."}, "notes": ["The bands, and so the gap, were made self-consistent with spin–orbit coupling, with no atom moved.", "The crystal has an inversion, which with time reversal keeps every level twofold, so no band's spins are split.", "The remaining notes are on the crystal's structure and ground state.", "r²SCAN puts Cu's and Ag's filled d levels too high, so such a compound's gap is typically 0.8 to 1.5 eV too narrow, and can close."], "structure": {"cell": {"a": 9.849, "b": 10.728, "c": 7.231, "beta": 127.52}, "sites": [["Ag", "4i", 0.1862, 0, 0.5108], ["Y", "4g", 0, 0.1906, 0], ["Mo", "4h", 0, 0.3301, 0.5], ["Mo", "4i", 0.2979, 0, 0.0311], ["O", "4i", 0.0623, 0, 0.8713], ["O", "4i", 0.4773, 0, 0.6644], ["O", "8j", 0.0477, 0.2323, 0.352], ["O", "8j", 0.1708, 0.3703, 0.0879], ["O", "8j", 0.2243, 0.375, 0.75]], "relaxed_in": "r²SCAN", "starting_structure": "a guess, made by putting other elements into another crystal's structure, and relaxing or resizing it with learned potentials"}, "values": {"r²SCAN_gap_without_the_coupling_eV": 2.57, "r²SCAN_gap_with_the_coupling_eV": 2.53, "valence_top_at": "Γ", "conduction_bottom_at": "Γ", "valence_spin_splitting_meV": 0, "valence_spin_splitting_coefficient_α_eV_Å": 0, "conduction_spin_splitting_meV": 0, "conduction_spin_splitting_coefficient_α_eV_Å": 0}, "ground_state": {"method": "r²SCAN", "program": "dft", "energy_above_hull_meV_per_atom": 0, "magnetic_order": "none"}, "notes_on_the_results": {"notes": ["Without the coupling, neither edge is a threefold level that lies clear of the other bands, so no split-off energy is given."]}, "run_times": {"this_property": ["r²SCAN+SOC single point with band energies (24 atoms, 36 k-points, with a search for the band edges over many further k-points): 21 s on 16 vCPUs (AMD EPYC)."]}}